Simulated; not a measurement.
{"formula": "AgInMo2O8", "space_group": "C2", "property": "electric field gradients and quadrupole couplings", "method": {"name": "r²SCAN", "program": "dft", "known_error": "In our tests on 74 crystals, none a known magnet or with a U, 83 quadrupole couplings lay typically 10% from the measured ones, but small ones can be far off, and in four salts with nearly degenerate d orbitals Fe's Mössbauer splittings were mostly 1.6 to 3 times too large."}, "notes": ["The gradients are for atoms at rest. Vzz is the tensor's principal value of largest size. A coupling is the size of eQVzz/h, for the isotope's tabulated quadrupole moment Q (Stone, IAEA, INDC(NDS)-0833, 2021). A site's number counts its element's sites in the structure's order.", "Spin–orbit coupling is left out, which can move the gradients at and beside In. In our tests it moved some heavy elements' by next to nothing, and Bi's in Bi₂Se₃ by over half.", "The gradients are those of the magnetic state, whose order, uneven filling of the orbitals or slight distortion can give a site a gradient or an asymmetry that the structure's symmetry forbids. Where it makes a site's atoms differ, the largest is given. An NQR line leaves out the hyperfine field of that order, which would split it.", "The remaining notes are on the crystal's structure and ground state.", "Without a U, r²SCAN can turn an insulating oxide or halide with moments into a metal.", "r²SCAN can give a metal moments that are too large, or that the real one lacks, and can choose the wrong order."], "caution": "Some of these results are doubtful; see the notes after them.", "values": {"sites": {"Ag1": {"Vzz_1e21_V_per_m2": -5.24, "asymmetry": 0.43}, "Ag2": {"Vzz_1e21_V_per_m2": -3.74, "asymmetry": 0.47}, "Ag3": {"Vzz_1e21_V_per_m2": -11.9, "asymmetry": 0.37}, "In1": {"Vzz_1e21_V_per_m2": 6.25, "asymmetry": 0.57, "Vzz_axis": "at 83° to its shortest bond (to O)", "isotope": "115In", "quadrupole_coupling_size_MHz": 117, "highest_NQR_line_MHz": 18.9}, "In2": {"Vzz_1e21_V_per_m2": -10.1, "asymmetry": 0.53, "Vzz_axis": "at 33° to its shortest bond (to O)", "isotope": "115In", "quadrupole_coupling_size_MHz": 188, "highest_NQR_line_MHz": 30.6}, "In3": {"Vzz_1e21_V_per_m2": 5.37, "asymmetry": 0.97, "isotope": "115In", "quadrupole_coupling_size_MHz": 100, "highest_NQR_line_MHz": 15.3}, "Mo1": {"Vzz_1e21_V_per_m2": 11.5, "asymmetry": 0.2, "isotope": "95Mo", "quadrupole_coupling_size_MHz": 6.12, "highest_NQR_line_MHz": 1.82}, "Mo2": {"Vzz_1e21_V_per_m2": -4.62, "asymmetry": 0.5, "isotope": "95Mo", "quadrupole_coupling_size_MHz": 2.46, "highest_NQR_line_MHz": 0.706}, "Mo3": {"Vzz_1e21_V_per_m2": -10.4, "asymmetry": 0.47, "isotope": "95Mo", "quadrupole_coupling_size_MHz": 5.53, "highest_NQR_line_MHz": 1.6}, "Mo4": {"Vzz_1e21_V_per_m2": 6.99, "asymmetry": 0.27, "isotope": "95Mo", "quadrupole_coupling_size_MHz": 3.72, "highest_NQR_line_MHz": 1.1}, "Mo5": {"Vzz_1e21_V_per_m2": -0.84, "asymmetry": 0.79, "isotope": "95Mo", "quadrupole_coupling_size_MHz": 0.445, "highest_NQR_line_MHz": 0.122}, "Mo6": {"Vzz_1e21_V_per_m2": 10.1, "asymmetry": 0.07, "isotope": "95Mo", "quadrupole_coupling_size_MHz": 5.36, "highest_NQR_line_MHz": 1.61}, "O1": {"Vzz_1e21_V_per_m2": -4.13, "asymmetry": 0.87, "isotope": "17O", "quadrupole_coupling_size_MHz": 2.56, "highest_NQR_line_MHz": 0.692}, "O2": {"Vzz_1e21_V_per_m2": 1.85, "asymmetry": 0.19, "isotope": "17O", "quadrupole_coupling_size_MHz": 1.15, "highest_NQR_line_MHz": 0.341}, "O3": {"Vzz_1e21_V_per_m2": 1.89, "asymmetry": 0.69, "isotope": "17O", "quadrupole_coupling_size_MHz": 1.17, "highest_NQR_line_MHz": 0.327}, "O4": {"Vzz_1e21_V_per_m2": 4.94, "asymmetry": 0.58, "isotope": "17O", "quadrupole_coupling_size_MHz": 3.05, "highest_NQR_line_MHz": 0.867}, "O5": {"Vzz_1e21_V_per_m2": 5.91, "asymmetry": 0.91, "isotope": "17O", "quadrupole_coupling_size_MHz": 3.66, "highest_NQR_line_MHz": 0.982}, "O6": {"Vzz_1e21_V_per_m2": -5.76, "asymmetry": 0.86, "isotope": "17O", "quadrupole_coupling_size_MHz": 3.56, "highest_NQR_line_MHz": 0.963}, "O7": {"Vzz_1e21_V_per_m2": -3.71, "asymmetry": 0.69, "isotope": "17O", "quadrupole_coupling_size_MHz": 2.29, "highest_NQR_line_MHz": 0.639}, "O8": {"Vzz_1e21_V_per_m2": 6.54, "asymmetry": 0.3, "isotope": "17O", "quadrupole_coupling_size_MHz": 4.05, "highest_NQR_line_MHz": 1.19}, "O9": {"Vzz_1e21_V_per_m2": -1.52, "asymmetry": 0.71, "isotope": "17O", "quadrupole_coupling_size_MHz": 0.94, "highest_NQR_line_MHz": 0.261}, "O10": {"Vzz_1e21_V_per_m2": 1.94, "asymmetry": 0.83, "isotope": "17O", "quadrupole_coupling_size_MHz": 1.2, "highest_NQR_line_MHz": 0.326}, "O11": {"Vzz_1e21_V_per_m2": -3.43, "asymmetry": 0.56, "isotope": "17O", "quadrupole_coupling_size_MHz": 2.12, "highest_NQR_line_MHz": 0.603}, "O12": {"Vzz_1e21_V_per_m2": 3.05, "asymmetry": 0.87, "isotope": "17O", "quadrupole_coupling_size_MHz": 1.89, "highest_NQR_line_MHz": 0.511}}}, "structure": {"cell": {"a": 7.019, "b": 37.766, "c": 4.967, "beta": 134.32}, "sites": [["Ag", "2a", 0, 0, 0], ["Ag", "2a", 0, 0.1673, 0], ["Ag", "2b", 0, 0.2276, 0.5], ["In", "2a", 0, 0.8213, 0], ["In", "2b", 0, 0.0697, 0.5], ["In", "2b", 0, 0.4247, 0.5], ["Mo", "2a", 0, 0.3458, 0], ["Mo", "2a", 0, 0.4958, 0], ["Mo", "2a", 0, 0.6459, 0], ["Mo", "2b", 0, 0.5882, 0.5], ["Mo", "2b", 0, 0.7534, 0.5], ["Mo", "2b", 0, 0.9028, 0.5], ["O", "4c", 0.1415, 0.4689, 0.3988], ["O", "4c", 0.1509, 0.9307, 0.8898], ["O", "4c", 0.152, 0.3189, 0.39], ["O", "4c", 0.1538, 0.7805, 0.907], ["O", "4c", 0.1911, 0.3908, 0.4027], ["O", "4c", 0.1912, 0.8588, 0.9029], ["O", "4c", 0.1925, 0.629, 0.4891], ["O", "4c", 0.2238, 0.5992, 0.0193], ["O", "4c", 0.2306, 0.6749, 0.0855], ["O", "4c", 0.2323, 0.5579, 0.572], ["O", "4c", 0.238, 0.021, 0.8774], ["O", "4c", 0.2443, 0.7266, 0.5995]], "relaxed_in": "r²SCAN", "starting_structure": "a calculated one from the Materials Project"}, "ground_state": {"method": "r²SCAN", "program": "dft", "energy_above_hull_meV_per_atom": 20, "magnetic_order": "ferromagnetic", "kind_of_order_is_decided_in_this_method": false}, "notes_on_the_results": {"notes": ["By Löwdin's projections, In1's p orbital along the axis of Vzz holds 0.38 electrons, and the two across it 0.39 each on average; In2's p orbital along the axis of Vzz holds 0.41 electrons, and the two across it 0.38 each on average; In3's p orbital along the axis of Vzz holds 0.38 electrons, and the two across it 0.39 each on average. These counts move charge from anions to cations, so they compare only between sites with like neighbours, and to about 0.03 electron. In our tests an imbalance of under 0.2 electron followed the gradient poorly.", "At Ag1, Ag2, Ag3, Mo1, Mo2, Mo3, Mo4, Mo5, Mo6, O1, O2, O3, O4, O5, O6, O7, O8, O9, O10, O11 and O12, a coarser mesh of k-points may change the gradient by up to a quarter, or by 0.04 × 10²¹ V/m² where it is small.", "Where the asymmetry is near 1, Vzz's sign and axis say little.", "The remaining notes are on the crystal's structure and ground state.", "The crystal's relaxation moved far from the starting structure."]}, "run_times": {"this_property": ["r²SCAN single point with electric field gradients, 2 runs (36 atoms, spin-polarised): 5.5 min (120 k-points) and 9.2 min (220 k-points) on 16 vCPUs (Intel Xeon).", "r²SCAN single point (36 atoms, 192 k-points, spin-polarised): 10 min on 16 vCPUs (Intel Xeon).", "Together these used 6.7 vCPU-hours."]}}